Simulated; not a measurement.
{"formula": "Tl2Ca4O6(CO3)", "space_group": "Imm2", "property": "electric field gradients and quadrupole couplings", "method": {"name": "r²SCAN", "program": "dft", "known_error": "In our tests on 74 crystals, 83 quadrupole couplings of various elements lay typically 10% from the measured ones, and within 25% four times in five, though small ones can be far off."}, "notes": ["The gradients are for atoms at rest. Vzz is the tensor's principal value of largest size. A coupling is the size of eQVzz/h, for the isotope's tabulated quadrupole moment Q (Stone, IAEA, INDC(NDS)-0833, 2021). A site's number counts its element's sites in the structure's order.", "Spin–orbit coupling is left out, which can move the gradients at and beside Tl. In our tests it moved some heavy elements' by next to nothing, and Bi's in Bi₂Se₃ by over half.", "We haven't compared a gradient at Tl with measurement, so the known error doesn't cover it.", "The remaining notes are on the crystal's structure and ground state.", "The gap in r²SCAN is typically 20 to 30% too narrow, by our tests."], "caution": "Some of these results are doubtful; see the notes after them.", "structure": {"cell": {"a": 4.833, "b": 18.202, "c": 4.775}, "sites": [["Tl", "4d", 0, 0.2537, 0], ["Ca", "4d", 0, 0.1087, 0.487], ["Ca", "4d", 0, 0.3919, 0.5034], ["C", "2a", 0, 0, 1.0093], ["O", "2a", 0, 0, 0.7402], ["O", "4c", 0.2285, 0, 0.1462], ["O", "4d", 0, 0.1378, 0.9948], ["O", "4d", 0, 0.2502, 0.4997], ["O", "4d", 0, 0.3712, 0.0025]], "relaxed_in": "r²SCAN", "starting_structure": "a calculated one from the Materials Project"}, "values": {"sites": {"Tl": {"Vzz_1e21_V_per_m2": -39.6, "asymmetry": 0.12}, "Ca1": {"Vzz_1e21_V_per_m2": 2.1, "asymmetry": 0.99, "isotope": "43Ca", "quadrupole_coupling_size_MHz": 2.07, "highest_NQR_line_MHz": 0.397}, "Ca2": {"Vzz_1e21_V_per_m2": 2.27, "asymmetry": 0.66, "isotope": "43Ca", "quadrupole_coupling_size_MHz": 2.24, "highest_NQR_line_MHz": 0.458}, "C": {"Vzz_1e21_V_per_m2": 3.71, "asymmetry": 0.07}, "O1": {"Vzz_1e21_V_per_m2": 11.9, "asymmetry": 0.86, "Vzz_axis": "along c (towards a neighbouring C)", "isotope": "17O", "quadrupole_coupling_size_MHz": 7.39, "highest_NQR_line_MHz": 2.0}, "O2": {"Vzz_1e21_V_per_m2": -11.6, "asymmetry": 0.91, "Vzz_axis": "at 90° to its shortest bond (to C)", "isotope": "17O", "quadrupole_coupling_size_MHz": 7.15, "highest_NQR_line_MHz": 1.92}, "O3": {"Vzz_1e21_V_per_m2": 8.5, "asymmetry": 0.06, "Vzz_axis": "along b (towards a neighbouring Tl)", "isotope": "17O", "quadrupole_coupling_size_MHz": 5.26, "highest_NQR_line_MHz": 1.58}, "O4": {"Vzz_1e21_V_per_m2": -6.26, "asymmetry": 0.09, "Vzz_axis": "along b (towards a neighbouring Ca)", "isotope": "17O", "quadrupole_coupling_size_MHz": 3.87, "highest_NQR_line_MHz": 1.16}, "O5": {"Vzz_1e21_V_per_m2": 9.22, "asymmetry": 0.04, "Vzz_axis": "along b (towards a neighbouring Tl)", "isotope": "17O", "quadrupole_coupling_size_MHz": 5.71, "highest_NQR_line_MHz": 1.71}}}, "ground_state": {"method": "r²SCAN", "program": "dft", "energy_above_hull_meV_per_atom": 6, "magnetic_order": "none"}, "notes_on_the_results": {"notes": ["By Löwdin's projections, O1's p orbital along the axis of Vzz holds 1.43 electrons, and the two across it 1.73 each on average; O2's p orbital along the axis of Vzz holds 1.81 electrons, and the two across it 1.53 each on average; O5's p orbital along the axis of Vzz holds 1.52 electrons, and the two across it 1.75 each on average. These counts move charge from anions to cations, so they compare only between sites with like neighbours, and to about 0.03 electron. In our tests such counts followed large changes of a gradient, but not always those of about 10%.", "Where the asymmetry is near 1, Vzz's sign and axis say little."]}, "run_times": {"this_property": ["r²SCAN single point with electric field gradients (16 atoms, 240 k-points): 40 s on 4 vCPUs (Intel Xeon).", "r²SCAN single point (16 atoms, 240 k-points): 61 s on 4 vCPUs (Intel Xeon).", "Together these used 6.7 vCPU-minutes."]}}